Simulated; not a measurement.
{"film": "amorphous InGaZnO₄ (cooled at 3 K/ps)", "defect": "an added H₂ molecule", "series": "H₂ molecules in amorphous InGaZnO₄ (cooled at 3 K/ps), from site to site", "method": "Plane-wave PAW DFT in our DFT code, at the one k-point (¼, ¼, ¼) and at the film's own fixed lattice. r²SCAN found the structures, with the middle of a smooth cutoff at 330 eV in the searches and then at 540 eV. HSE06, DD-PBE0 and HISS are single points at those structures, at 510 eV. DD-PBE0 has 1/ε∞ = 0.275 of exact exchange, by the film's calculated ε∞, and HISS is a double range-separated hybrid. An even number of electrons was relaxed without spin, and then tested for a lower magnetic state in r²SCAN, but in the hybrids only at saddles with a narrow gap. \"HSE06, relaxed\" is no single point, but has each structure converged again in HSE06. At each charge DFT relaxed starting structures about the site, and for a full shell that stayed there a learned potential proposed more. The lowest form at the site was taken, which needn't be the lowest in the cell. Where hops were searched, it then settled, step by step, into any lower minimum that it reaches with its electrons kept, either over less than 0.2 eV or, if that minimum is no hop away, by a way no higher than its lowest hop. Values are for the settled form unless they say otherwise. Only intact H₂ was searched, and a split pair may lie lower. Its turning is treated as a harmonic vibration, which is crude in a wide void. A formation energy has the Fermi level at the conduction edge, counts O from ½O₂ and H from ½H₂ at rest, and has Kumagai and Oba's correction for a charge's images. A level (q/q′) is the Fermi level at which those charges tie. Levels are counted from the same method's conduction edge in the perfect cell, with its atoms at rest, so a negative one is in the gap and a positive one in the band. That edge is at Γ, from a 2×2×2 mesh. Electrons that spread over more than a quarter of the atoms are the band's, and give no value. Atoms' shares and charges, lengths and harmonic wavenumbers are r²SCAN's. A free energy adds the ideal gas and three modes for each atom that comes or goes, and no other change in the film's vibrations or edges. To see whether the glass itself had relaxed, each full shell's form was undone, with any missing O put back in the best of up to 25 holes. A form one hop away wasn't, and may include such a gain. It's the end of one of the lowest few hops, and others may end lower. In, Ga and Zn count as bonded to O within 2.65, 2.35 and 2.5 Å, and to H within 2.45, 2.2 and 2.25. A bond to O is broken or made if it passes that by 0.15 Å on both sides. Coordinates are in Å from the O, the vacant site, the H or the middle of two H.", "film's_making": "The film is modelled by 8 cubic, periodic and stoichiometric cells of 168 atoms, with no surface and no hydrogen of their own. A learned potential cooled each from a melt, at 3 K/ps from 1,900 to 700 K, at no pressure. r²SCAN relaxed the cells to zero pressure, though a cube keeps a shear stress of about 1 GPa, and aged them: it put a vacancy (neutral, and +2) or a proton at each O, or a hydride beside each metal atom, relaxed, undid that and relaxed again, and kept any form that was over 0.04 eV lower with no O–O or metal–metal bond. A wider search can still find lower ones. A sputtered or ALD film isn't made so, and its structure may differ.", "known_errors": "At 34 sites r²SCAN's search was repeated with twice the effort and another seed. Of their 60 forms, 49 kept their energy within 0.05 eV. Seven came out lower, by up to 0.4 eV (about 30% of r²SCAN's gap), and four higher, by up to 0.75. Forms in five compositions were relaxed again in cells eight times as large, in r²SCAN at the lower cutoff and with no new search. Some bare vacancies then gave their electrons to the band, and fell by 0.4 to 1.5 eV (30% of r²SCAN's gap or more), so the small cell can hold forms that a film wouldn't. They were all three neutral ones whose filled level lay within 0.3 eV of the conduction edge, three of 13 from there to 0.7, and seven of nine at +1 within 0.6, but none of 13 deeper forms. With electrons kept at the defect, 39 levels moved by 0.05 eV (root mean square; 4% of that gap), and 81 formation energies by 0.06, but 20 others, in which more than five atoms move over 0.5 Å, by 0.18 (15%). At the same structures, 16 r²SCAN levels differed in VASP by 0.04 eV, and 40 formation energies by 0.07 (root mean squares; 3 and 5% of the gap). From each method's conduction edge, 29 levels lay on average 0.57 eV higher in r²SCAN than in the RPA with G₀W₀'s edge, and 0.40 higher in HSE06 (19 and 14% of G₀W₀'s gap). DD-PBE0's and HISS's differed from the RPA's by 2 and 5% of it (root mean squares), though their gaps are 17% wider.", "lab_check": "We found no measured energy of H₂ in such a film, so that is unchecked. In crystalline ZnO, r²SCAN's harmonic H–H stretch was 1.4% under the one that measured lines imply.", "cell": {"atoms": "In24 Ga24 Zn24 O96", "side_Å": 12.88, "film's_density_g/cm³": 5.88}, "site": "cell 5, site 153, an O that was chosen beside its cell's widest void", "cell's_gap_eV": {"r²SCAN": 1.35, "HSE06": 2.49, "DD-PBE0": 3.43, "HISS": 3.4, "HSE06, relaxed": 2.57}, "charges": [{"charge": "0", "starting_structures": "33, of which 6 went to another place or bonding", "hydrogen_is": "H₂", "hydrogen": [{"nearest_O_Å": 2.209, "other_H_Å": 0.748, "Bader_charge_e": 0.06}, {"nearest_O_Å": 2.559, "other_H_Å": 0.748, "Bader_charge_e": -0.08}], "from_the_chosen_site_Å": 2.48, "film's_change": {"furthest_move": "O by 0.16 Å"}, "atoms_within_3.5_Å_xyz": "H 0.20 0.18 -0.26; H -0.20 -0.18 0.26; O -0.02 1.46 -2.04; Ga 1.93 -0.66 1.56; O -2.32 1.25 0.13; O 1.65 -2.05 0.36; O 2.44 0.89 0.74; Zn -0.13 -2.73 -0.20; In -2.01 0.82 -1.85; O 0.56 -0.61 2.81; O -1.89 -2.21 -0.48; O -0.32 2.11 2.09; Ga -1.42 2.71 0.77; In -3.10 -0.81 0.64; Zn 1.61 2.27 1.84; O -2.07 -0.71 2.58; Ga -1.01 0.79 3.18; O -1.35 -0.95 -3.06", "H's_wavenumbers_cm⁻¹": [4282, 602, 547, 435, 386, 283], "formation_energy_eV": {"r²SCAN": 0.22, "HSE06": 0.33, "DD-PBE0": 0.32, "HISS": 0.28, "HSE06, relaxed": 0.34}, "a_lower_form_one_hop_away": {"hop": "H₂ moves to another place", "barrier_in_r²SCAN_eV": 0.41, "formation_energy_eV": {"r²SCAN": 0.14, "HSE06": 0.25, "DD-PBE0": 0.23, "HISS": 0.18, "HSE06, relaxed": 0.26}}, "to_add_for_a_free_energy_eV": {"for its H, against 0.05 bar of H₂": {"100 °C": 0.61, "250 °C": 0.82, "400 °C": 1.03}}}], "note_on_the_runs": "A run of rough relaxations has up to four, with the time of all and the steps of the longest.", "run_times": ["rough r²SCAN relaxations of a search, in our DFT code, 11 runs (168 to 170 atoms): 40 to 442 s each on 8 vCPUs (AMD EPYC, Intel Xeon).", "relaxations with a learned potential, and not DFT (170 atoms): 7 s on one shared H100.", "r²SCAN relaxation and single point, in our DFT code, 2 runs (168 to 170 atoms): 224 to 228 s each on 8 vCPUs (AMD EPYC).", "single points in HSE06, DD-PBE0, HISS, with the search for lower states, in our DFT code, 2 runs (168 to 170 atoms): 40 to 51 s each on one H200.", "HSE06 relaxation and single point, in our DFT code, 2 runs (168 to 170 atoms): 22 to 27 s each on one H200.", "r²SCAN force constants by finite differences, in our DFT code (170 atoms): 384 s on 8 vCPUs (AMD EPYC).", "the molecule H₂ in each method, in our DFT code (2 atoms): 149 s on 8 vCPUs (AMD EPYC).", "single points in r²SCAN, HSE06, DD-PBE0, HISS, with the search for lower states, in our DFT code (168 atoms): 118 s on one H200.", "single points in HSE06, with the search for lower states, in our DFT code (168 atoms): 39 s on one H200."]}